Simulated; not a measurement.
{"formula": "NiIr", "space_group": "P-6m2", "property": "optical response and colour of a metal", "method": {"name": "r²SCAN", "program": "dft", "known_error": "In our tests on 21 metals, its reflectance near 633 nm missed the measured one by 4 percentage points in the median, but by 19 to 28 in copper, TiN and AuAl₂, and in an earlier test by 38 in VN."}, "notes": ["The spectrum is that of independent particles, without local fields or spin–orbit coupling. The free electrons' damping isn't calculated, but taken as 0.1 eV. The transitions between bands are smeared by 0.1 eV, and their lifetimes, which would smooth peaks and dips, are left out.", "A reflectance is a flat surface's at normal incidence, and the colour is that of its mirror reflection in daylight. They and ε are means over polarisations. The film is free-standing and has that mean ε, and the sunlight is AM1.5G. The sphere is far smaller than the wavelength, and a value for a range is a mean over photon energy. The dip is the lowest clear local minimum from 390 to 750 nm, and its place is only rough.", "These are the figures of the magnetic order that is given, and can change much with that order. The plasma energy and colour can be far off if the moments are false.", "The lowest plasmon is taken as the first energy at which ε₁ rises through zero with an ε₂ under 2, or under 5 if that zero is sharp. The strongest peak of energy loss can lie far higher. Over 8 eV ε₁ often grazes zero, so the plasmon can be many eV wide, and another zero could have counted. Its energy hasn't been tested against measurement.", "The remaining notes are on the crystal's structure and ground state.", "r²SCAN can give a metal moments that are too large, or that the real one lacks, and can choose the wrong order."], "values": {"unscreened_plasma_energy_of_free_electrons_eV": 6.5, "least_unscreened_plasma_energy_over_polarisations_eV": 4.45, "polarisation_of_plasmon_and_onset": "across c", "lowest_plasmon_eV": 14.27, "interband_onset_eV": null, "reflectance_percent": {"450 nm": 67, "550 nm": 68, "633 nm": 67, "650 nm": 67}, "permittivity_at_633_nm": {"ε1": -8.8, "ε2": 35}, "dip_in_reflectance": {"wavelength_nm": 660, "reflectance_percent": 66}, "interband_ε2": {"0.5 eV": 74, "0.75 eV": 60, "1 eV": 55, "1.25 eV": 51, "1.5 eV": 43, "2 eV": 35, "3 eV": 18, "5 eV": 6.2}, "plasmonic_quality_−ε1/ε2_at_633_nm": 0.25, "colour_CIELAB": {"L*": 86, "a*": -2, "b*": 1, "C*": 3}, "sunlight_absorbed_by_an_opaque_piece_percent": 29, "daylight_through_a_10_nm_film_percent": 11, "width_of_hyperbolic_range_eV": 0.0, "absorption_of_a_small_sphere_in_water_um2_per_um3": {"400 to 700 nm": 9.7, "700 to 1350 nm": 3.0}, "mean_interband_ε2_from_800_to_2500_nm": 56}, "structure": {"cell": {"a": 2.663, "c": 4.168}, "sites": [["Ni", "1a", 0, 0, 0], ["Ir", "1d", "1/3", "2/3", 0.5]], "relaxed_in": "r²SCAN", "starting_structure": "a calculated one from the Alexandria database"}, "ground_state": {"method": "r²SCAN", "program": "dft", "energy_above_hull_meV_per_atom": 72, "magnetic_order": "ferromagnetic"}, "notes_on_the_results": {"notes": ["The free electrons' plasma energy is 6.50 eV (7.3 across c and 4.4 along c). The plasmon is given for light polarised across c, where the crystal conducts best. That polarisation's ε₁ first rises through zero at 7.20 eV, but with an ε₂ of 3.5 that is too damped to count as a plasmon. With such a loss a zero counts only if its width is under a fifth of its energy, and this one's width is 3.04 eV. The lowest zero that is sharp, or has little loss, is the plasmon at 14.27 eV.", "For light polarised across c, the ε₂ of the transitions between bands is already over 1 at 0.3 eV, the lowest energy that is looked at, so no onset is given. A clear window, in which it stays under 1 just above the plasmon, is looked for only where the plasmon lies under 5 eV.", "At 633 nm, depending on the polarisation, it reflects 65% across c and 72% along c, a contrast of 7 points.", "The absorption of a small sphere of it in water has no strong, clear peak between 0.5 and 5 eV, but rises to 82 μm² per μm³ by 5 eV. The sphere's plasmon needs ε₁ near −3.5 and a small ε₂.", "From 0.51 eV to 1.08 eV, ε₁ is negative for one polarisation and positive for another, and that is the widest of several such stretches. But to count as hyperbolic it has to be larger in size than ε₂ in both, and no such range is 0.05 eV wide. Within that stretch it comes nearest at 0.92 eV, where ε is −41 + 45i across c and 15 + 89i along c.", "The remaining notes are on the crystal's structure and ground state.", "The crystal lies 72 meV per atom above another structure of this formula, one from Alexandria in space group I4_1/amd."]}, "run_times": {"this_property": ["r²SCAN single point with independent-particle optics (2 atoms, 10,000 k-points, 39 bands, k·p interpolation between the k-points, spin-polarised): 2.8 min on 4 vCPUs (Intel Xeon)."]}}